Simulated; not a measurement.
{"formula": "MgTa2O6", "space_group": "P4_2/mnm", "property": "point defect", "of": {"defect": "Yb on Mg's site"}, "method": {"name": "r²SCAN supercell at one k-point, searched from several starting structures in PBEsol, corrected for its size, and set against HSE06's band edges", "program": "VASP 6.6.1, with our DFT code for the band edges and the permittivity, and pydefect 0.10.1 for the correction", "known_error": "Levels of a 4f shell weren't checked against measurement, but in r²SCAN Eu's lay 1.1 and 2.9 eV nearer the valence band, in two crystals, than an empirical model of spectra puts them; formation energies were 0.5 eV off for Schottky and Frenkel pairs, nearly all in halides, and a like calculation of neutral oxygen vacancies was 0.8 eV off."}, "notes": ["Charges from +2 to −2 were calculated, in a supercell of 90 atoms whose images lie 10.3 Å apart. There, at one mean-value k-point, away from Γ, VASP relaxed 13 defect structures with PBEsol, and then, with r²SCAN, the best at each charge that the defect held. A relaxation stops, often at its first step in the second functional, once it is predicted to gain under 4 meV more in the first or 8 meV in the second, and that gain is counted. One that runs out of steps may have up to 50 meV left. The size correction (after Kumagai and Oba) uses a static permittivity of 31 to 32 by axis.", "An electron that might trap itself beside it wasn't sought. Only the nearest neighbours are listed, so longer bonds may be left out.", "The remaining notes are on the crystal's structure and ground state.", "A real form can lie above another if it is made at high pressure or temperature. DFT can also misrank two forms, as r²SCAN puts rutile above anatase, and hcp Co above bcc.", "In a wide-gap oxide of Ti, V, Nb, Ta, Mo or W, the gap in r²SCAN is typically 0 to 15% below the measured edge of absorption, by our tests."], "caution": "Some of these results are doubtful; see the notes after them.", "values": {"stable_charges": null, "transition_levels": null, "formation_energy_with_fermi_level_at_valence_band_top_eV": null, "formation_energy_with_fermi_level_in_mid_gap_eV": null}, "structure": {"cell": {"a": 4.724, "c": 9.191}, "sites": [["Mg", "2a", 0, 0, 0], ["Ta", "4e", 0, 0, 0.3322], ["O", "4f", 0.3106, 0.3106, 0], ["O", "8j", 0.2977, 0.2977, 0.3244]], "relaxed_in": "r²SCAN", "starting_structure": "a measured one from the Crystallography Open Database"}, "ground_state": {"method": "r²SCAN", "program": "our DFT code", "energy_above_hull_meV_per_atom": 6, "magnetic_order": "none"}, "notes_on_the_results": {"notes": ["The band edges are HSE06's, by our DFT code, 4.4 eV apart. Aligned by the mean electrostatic potential, HSE06's valence-band top lies 0.72 eV below r²SCAN's, and its conduction-band bottom 0.31 eV above r²SCAN's, whose gap is 3.37 eV with the supercell's settings. These values leave out spin–orbit coupling, which hardly changes the ground state's gap. Unless it is said below, a deep level stays put while those edges move, so its depth changes by that edge's shift.", "The defect's levels aren't settled, since at a charge of +2, +1, −1 and −2 a run didn't finish or didn't settle.", "The study goes on without counting those runs of the defect, so none of the numbers below is settled. That leaves no calculated state at a charge of +2, +1, −1 and −2, though one there may be stable. It may lie far lower, so any formation energy below may be far too high, and any charge beyond those that were calculated is a guess. The states that are counted give no level in the gap.", "At a charge of 0, it has 6 O at 2.17 to 2.24 Å, where Mg had 6 O at 2.08 to 2.11 Å.", "Formation energy, not settled: 1.06 eV with the Fermi level in mid-gap (1.06 eV at the valence-band top and 1.06 eV at the conduction-band bottom), under the conditions of growth that favour the defect most, with chemical potentials, counted from the elements at 0 K, of −4.13 eV for Yb and −2.76 eV for Mg, in equilibrium with solid YbTa₂O₆ (structure by analogy).", "At a charge of +2, +1, −1 and −2 at least one starting structure didn't settle, or rearranged the whole cell, and is left out. Where Yb has a partly filled d or f shell, its levels are less sure, since r²SCAN misplaces such a shell. Spin–orbit coupling is left out, though it is strong in the f shell of Yb. Not every starting structure settled in the search for a distortion that traps a hole at a charge of 0, so a lower state at a charge of +1 may have been missed.", "The remaining notes are on the crystal's structure and ground state.", "The crystal lies 6 meV per atom above another structure of this formula, one built by analogy with a form of CdTa₂O₆, in space group Pbcn."]}, "run_times": {"this_property": ["Our DFT code, r²SCAN single point (18 atoms, 75 k-points): 5 s on 4 vCPUs (Intel Xeon 6975P-C).", "Our DFT code, HSE06 single point with band energies (18 atoms, 32 k-points, bands at 1 k-point): 23 s on 16 vCPUs (AMD EPYC).", "Our DFT code, r²SCAN single point with band energies (18 atoms, 108 k-points, bands at 4 k-points): 11 s on 4 vCPUs (AMD EPYC).", "Our DFT code, r²SCAN DFPT Γ-point phonons, permittivity and Born charges with their ground state (18 atoms, 75 k-points, further k-points of its own for the field's response): 22 s on 16 vCPUs (AMD EPYC).", "pydefect, finite-size charge corrections, 6 runs: 2 to 3 s each on 4 vCPUs, summing to 17 s.", "Its runs, timed or not, include those on the perfect crystal, and any on an element, but not those behind its hull of competing phases."]}}